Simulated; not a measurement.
{"formula": "Cs2Mg3F8", "space_group": "C2/m", "property": "band gap", "method": {"name": "HSE06, without phonons or spin–orbit coupling, but for the values that name the coupling", "program": "dft"}, "notes": ["HSE06's band edges were sought on its k-mesh, at points where the ground state's bands lie at or near their edges, and where its own levels pointed to a narrower gap. So a place that symmetry doesn't fix is usually taken from those bands, and is only rough.", "Coordinates of k are in the reciprocal axes of the conventional cell."], "structure": {"cell": {"a": 13.899, "b": 6.264, "c": 5.337, "beta": 108.28}, "sites": [["Cs", "4i", 0.2745, 0, 0.8171], ["Mg", "2a", 0, 0, 0], ["Mg", "4h", 0, 0.2581, 0.5], ["F", "4i", 0.0781, 0, 0.3952], ["F", "4i", 0.4104, 0, 0.5202], ["F", "8j", 0.0771, 0.2158, 0.8748]], "relaxed_in": "r²SCAN", "starting_structure": "a calculated one from the Alexandria database"}, "values": {"band_gap_eV": 7.99, "gap_type": "indirect", "valence_top_at": "near k = (0, 0.4, 0)", "conduction_bottom_at": "Γ", "least_direct_gap_eV": 8.11, "least_direct_gap_at": "Γ", "band_gap_with_spin_orbit_eV": 7.99}, "ground_state": {"method": "r²SCAN", "program": "dft", "energy_above_hull_meV_per_atom": 46, "band_gap_eV": 6.75, "magnetic_order": "none"}, "notes_on_the_results": {"notes": ["Spin–orbit coupling doesn't change the gap in r²SCAN on this structure, and so is taken not to change HSE06's."], "on_the_method": {"known_error": "In our tests on 19 halides to which it gave over 6 eV, HSE06 was 2 eV narrower than the measured gap on average."}}, "run_times": {"this_property": ["HSE06 single point with band energies (13 atoms, 30 k-points, bands at 5 k-points): 15 s on 16 vCPUs (Intel Xeon).", "r²SCAN+SOC single point with band energies (13 atoms, 48 k-points, with a search for the band edges over many further k-points): 17 s on 16 vCPUs (Intel Xeon).", "Together these used 8.5 vCPU-minutes.", "Of these, the runs added for a study of the band edges with spin–orbit coupling (methods run: r²SCAN+SOC) used 4.5 vCPU-minutes.", "A calculation may also rest on runs that weren't added for it."]}}